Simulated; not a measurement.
{"formula": "IrPS", "space_group": "P2_13", "property": "point defect", "of": {"defect": "Cl on S's site"}, "method": {"name": "HSE06 supercell at one k-point, with the atoms held where r²SCAN left them after a search in PBEsol, and corrected for its size", "program": "VASP 6.6.1, with our DFT code for the band gap and the permittivities, and pydefect 0.10.1 for the correction"}, "notes": ["Charges from +1 to −1 were calculated, in a supercell of 48 atoms whose images lie 9.8 Å apart. There, at one mean-value k-point, away from Γ, VASP relaxed eleven defect structures with PBEsol, and then, with r²SCAN, the best at each charge that the defect held. A relaxation stops, often at its first step in the second functional, once it is predicted to gain under 4 meV more in the first or 8 meV in the second, and that gain is counted. One that runs out of steps may have up to 50 meV left. The size correction (after Kumagai and Oba) uses a static permittivity of 15.6.", "This method has missed carriers that trap themselves on low-spin Co in its oxides, so it may miss one on Ir here, and a level near a band edge may in truth be deeper.", "Only the nearest neighbours are listed, so longer bonds may be left out.", "In such a compound of Ir, HSE06's gap may be too wide as well as too narrow, and the levels' depths err with it.", "The remaining notes are on the crystal's structure and ground state.", "The gap in r²SCAN is typically 20 to 30% too narrow, by our tests."], "structure": {"cell": {"a": 5.667}, "sites": [["Ir", "4a", 0.2562, 0.2562, 0.2562], ["P", "4a", 0.8616, 0.8616, 0.8616], ["S", "4a", 0.64, 0.64, 0.64]], "relaxed_in": "r²SCAN", "starting_structure": "a calculated one from the Materials Project"}, "values": {"host_band_gap_eV": 2.71, "stable_charges": [1, 0], "transition_levels": [{"charges": "+1/0", "above_valence_band_eV": 2.23, "below_conduction_band_eV": 0.48}]}, "ground_state": {"method": "r²SCAN", "program": "our DFT code", "energy_above_hull_meV_per_atom": 14, "magnetic_order": "none"}, "notes_on_the_results": {"notes": ["VASP then ran HSE06 on three of the defect's structures and on the perfect cell, with the atoms held. Those are the states that were stable in r²SCAN or might become so, and the hybrid hasn't tested any other charge. The valence-band top is the perfect cell's highest level, moved by r²SCAN's step from its k-point to the true top, and the gap of 2.7 eV is HSE06's by our DFT code. These values leave out spin–orbit coupling, which narrows the ground state's gap by 0.06 eV.", "As the Fermi level rises through the gap, the defect's charge goes from +1 to 0. (+1/0) lies 2.23 eV above the valence-band top and 0.48 eV below the conduction-band bottom. No negative state was found to be stable in the gap (though the crossing (0/−1) lies only 0.01 eV inside the conduction band).", "Counting from the valence-band top, the study from r²SCAN's energies, in the same gap, has (+1/0) at 2.16 eV; (0/−1) at 2.67 eV. Not all of that study's levels are settled.", "At a charge of +1, it has 1 P at 2.33 Å and 3 Ir at 2.45 Å, where S had 1 P at 2.18 Å and 3 Ir at 2.41 Å. At a charge of 0, with one unpaired electron and 52% of the atoms' spin on one P, it has 3 Ir at 2.44 Å and 1 P at 2.61 Å, where S had 1 P at 2.18 Å and 3 Ir at 2.41 Å.", "The remaining notes are on the crystal's structure and ground state.", "The crystal lies 14 meV per atom above another structure of this formula, one built by analogy with a form of IrSbS, in space group Pca2_1."], "on_the_method": {"known_error": "Twenty donors' levels were 0.13 eV from measured ones on average, but the eight deeper than 0.1 eV were 0.3 off and the worst 1.2."}}, "run_times": {"this_property": ["Our DFT code, r²SCAN single point (12 atoms, 54 k-points): 9 s on 4 vCPUs (Intel Xeon).", "Our DFT code, HSE06 single point with band energies (12 atoms, 54 k-points, bands at 5 k-points): 49 s on 16 vCPUs (AMD EPYC).", "Our DFT code, r²SCAN single point with band energies (12 atoms, 5×5×5 k-mesh, bands at 4 k-points): 8 s on 4 vCPUs (Intel Xeon).", "Our DFT code, r²SCAN DFPT Γ-point phonons, permittivity and Born charges with their ground state (12 atoms, 5×5×5 k-mesh, further k-points of its own for the field's response): 25 s on 16 vCPUs (AMD EPYC).", "pydefect, finite-size charge corrections, 12 runs: 2 to 3 s each on 4 vCPUs, summing to 25 s.", "Its runs, timed or not, include those on the perfect crystal, and the semilocal search for the defect's structures."]}}